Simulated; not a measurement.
{"formula": "Sc4MgZr", "space_group": "C2/m", "property": "Bader charges", "method": {"name": "r²SCAN, with Bader's analysis of the density", "program": "our DFT code", "known_error": "In our tests on over 100 crystals, our DFT code's and VASP's mean charges of an element differed by 0.01 e in the median, and by about 0.3 e at most, in perchlorates, where our DFT code's match a calculation with all the electrons."}, "notes": ["A Bader charge is not an oxidation state: in a salt it's usually smaller, and in an alloy it also counts how the atoms share the space.", "Our own script averages the atoms' charges, and gives any maximum of the density on a bond between two like atoms of a non-metal or metalloid to those atoms.", "Electrons between the atoms, as in an electride, count as an atom's unless the density has a maximum there.", "The remaining notes are on the crystal's structure and ground state.", "r²SCAN can give a metal moments that are too large, or that the real one lacks, and can choose the wrong order."], "structure": {"cell": {"a": 10.23, "b": 4.612, "c": 6.531, "beta": 109.08}, "sites": [["Sc", "4i", 0.3325, 0, 0.1751], ["Sc", "4i", 0.3347, 0, 0.6595], ["Mg", "2a", 0, 0, 0], ["Zr", "2c", 0, 0, 0.5]], "relaxed_in": "r²SCAN", "starting_structure": "a calculated one from the Alexandria database"}, "values": {"mean_charges_e": {"Sc": 0.68, "Mg": 0.23, "Zr": -2.95}, "mean_basin_volumes_Å3": {"Sc": 19.2, "Mg": 18.6, "Zr": 50.0}}, "ground_state": {"method": "r²SCAN", "program": "our DFT code", "energy_above_hull_meV_per_atom": 79, "magnetic_order": "antiferromagnetic"}, "run_times": {"this_property": ["Our DFT code, r²SCAN single point with Bader charges, 2 runs (12 atoms, 336 k-points, spin-polarised): 2.0 to 5.2 min each on 16 vCPUs (AMD EPYC)."]}}